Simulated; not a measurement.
{"reaction": "[Fe(H₂O)₆]³⁺ + C₂H₃O₃⁻ ⇌ [Fe(C₂H₃O₃)(H₂O)₄]²⁺ + 2 H₂O", "what": "Binding of C₂H₃O₃⁻, to give Fe(III) with 1 × glycolate, at a net charge of +2", "ligand": {"name": "glycolate", "as_a_neutral_molecule": "C₂H₄O₃", "SMILES_without_its_movable_protons,_and_with_its_donors_numbered": "[O-:1]CC([O-:2])=[O:3]"}, "about": "An equilibrium in water at 25 °C and infinite dilution, of the sort that decides what wet etches, cleans and polishes dissolve and keep in solution. A complex here has one central atom, and is given in its lowest form found, with whatever number of bound waters that has. Ions and ligands are crossed to fill series, so many of these species would really precipitate, polymerise or react further, or form too slowly to be seen, and none of that is considered.", "series": ["Binding of C₂H₃O₃⁻, to give M(III) with 1 × glycolate, at a net charge of +2", "Binding of L, with a charge of −1, to give Fe(III) with 1 × L, at a net charge of +2", "Binding of C₂H₃O₃⁻, to give Fe(III) with n × glycolate, at a net charge of +3 − n"], "method": {"solvent": "There are two models of the water, both inside a continuum. The fuller one gives each solute 12 explicit outer waters, beyond any that are bound to its centre. The other has no outer waters. The continuum has no hydrogen bonds, and hydrates small or highly charged ions too weakly, so without outer waters a reaction that neutralises charge is often too favourable by many powers of ten.", "structures": "The learned potential OrbMol-v2, with a cheap continuum and corrections from DFT, searched the number of bound waters, the donors, the protons' places, the shape and the conformation. The lowest forms were then relaxed in B3LYP-D4 by PySCF, in C-PCM water with SMD's radii, with def2-SVP on H to F, def2-TZVP on heavier atoms (less the main groups' f functions), and diffuse functions on N, chalcogens and halogens. They were ranked by their free energy in ωB97M-V, the main method, less 8 kJ/mol for each bound water, which is our estimate of its gain from outer waters. The lowest was given outer waters, as were any close second and any likely form with one or two more bound waters, which may last only among outer ones. The lowest of those was then taken, by that method and the potential's vibrations, or by DFT's own where those were in doubt. It's used in every method. The model with no outer waters uses the form from which that cluster was begun, which needn't be its own lowest. Except under its clusters, a species is described below as it is with no outer waters.", "outer_waters": "The learned potential searched about 250 arrangements of the outer waters on that form, and B3LYP-D4 relaxed the whole of the likeliest cluster in which the solute keeps its protons and ligands. Its vibrations are from one-sided differences of DFT's forces, less the potential's estimate of their anharmonic error. A solute X has the chemical potential of X(H₂O)₁₂, less that of (H₂O)₁₂ at a twelfth of the liquid's concentration. One minimum so stands for the liquid's many arrangements. Bound waters may come off as it relaxes, which leaves more than 12 outer ones, and those further ones are subtracted at water's own chemical potential. The solute's conformation isn't searched again among the waters, so it may keep an inner hydrogen bond that they would really open. A free ligand, or an ion with only water's ligands, usually has the mean of two or three independent searches. Any CCSD(T) value with outer waters is ωB97M-V's, plus what CCSD(T) changes in the reaction without them, in which each proton is for this counted as H₃O⁺ less H₂O. There is none if a species has another form among the waters.", "free_energies": "All methods share the terms for nuclear motion: a rigid rotor with B3LYP-D4's unscaled harmonic vibrations, from differences of its forces, with Grimme's free-rotor entropy for modes under about 100 cm⁻¹. Small imaginary wavenumbers, which waters' nearly free turns often give, count as real. The terms include the spin's multiplicity and the symmetry number, which for a complex and its clusters is that of its donors on the nearest ideal polyhedron, halved if it's chiral and its ligand isn't. A linear complex has the whole molecule's, if that is larger. Other forms, conformers and orbital degeneracy aren't counted. Solutes are at 1 mol/L, and water is the pure liquid.", "stand_ins": "So it searched again, with a closed-shell element standing in for the centre, for the forms of [Fe(C₂H₃O₃)(H₂O)₄]²⁺. DFT relaxed both results with the real element, and the second was taken if it was clearly lower or a new form.", "energies": "Final energies are single points by PySCF, in the def2-TZVPD basis with density fitting, in SMD's continuum of water at 25 °C, with SMD18's radii for Br and I and at least 2 Å for each metal. Elements past Kr have def2's scalar-relativistic core potentials, and there is no other relativity, no spin–orbit coupling and no counterpoise correction. The second continuum is C-PCM, with 1.2 times the van der Waals radii (1.32 Å for H, and at least 2.4 Å for metals) and no surface tensions. The values in a vacuum are on the same structures. There most ions with two or more negative charges don't bind their last electrons, which only the basis holds in. Open shells are unrestricted. Several fillings of the centre's open shell were tried where its levels lie close.", "water": "With outer waters, a water molecule's chemical potential is the step from (H₂O)₁₂ to (H₂O)₁₃, by the means of about 16 searches of each. Without them, it's that of one molecule in the continuum, at 55.34 mol/L.", "properties": "Charges, spins and Wiberg's bond orders are of ωB97M-V's orbitals in SMD, in intrinsic atomic orbitals that are built on the free atoms' Hartree–Fock orbitals. The frontier levels are that calculation's too, where the lowest empty one is often a diffuse state, and the dipole is about the centre of mass.", "tests": "Of 464 species that were searched again with twice the starts, 13 came out over 14 kJ/mol lower with outer waters, which is 2.5 powers of ten in a constant, and 13 as much higher. The largest fall was 25 kJ/mol. Of 925 searches of outer waters on ions that had several, 1 ended over 25 kJ/mol above their middle one, or the lower of two. Such a stray is left out, but wouldn't be noticed in a complex with a ligand, which nearly always has only one. In 189 reactions with no outer waters, ωB97M-V/def2-QZVPPD was 2.9 kJ/mol from the main method on average (4.2% of their free energies' mean size). In 189 reactions with no outer waters, ωB97M-V by Psi4 was 0.9 kJ/mol from the main method on average (1.3% of their free energies' mean size).", "runs": "The runs below include those on rival forms, whose warnings needn't apply to the forms that are used."}, "results": [{"model": "with 12 outer waters", "equation": "[Fe(H₂O)₆]³⁺ + C₂H₃O₃⁻ ⇌ [Fe(C₂H₃O₃)(H₂O)₄]²⁺ + 2 H₂O", "known_error": "Against 553 binding constants that were measured, or follow from measured constants, ωB97M-V's values with 12 outer waters were 2.5 powers of ten off on average (50% of their mean size), with a mean error of +1.8. The other methods' average misses were: PBE0-D3(BJ) 3.3, r²SCAN-D4 2.9, CCSD(T) 2.5 (on 131). Between like-charged cases that differ only in the ion or the ligand, the 2741 changes were off by 67% of their measured mean size, and 92% of the 1754 of a power of ten or more had the right sign. Within one oxidation state, the 2708 changes were off by 67% of their measured mean size, and 92% of the 1736 of a power of ten or more had the right sign. The check of ωB97M-V, whose marks were 2 powers of ten, 50% and 85%, was missed. For the 172 with a ligand that we class, like this one, as binding by two donors, the mean error was +2.3, with a standard deviation of 1.8. For the 51 with this case's charges, the mean error was +0.3, with a standard deviation of 2.1. For the 19 with this ion, the mean error was +2.4, with a standard deviation of 4.2. For the 6 with this ligand, the mean error was +3.6, with a standard deviation of 1.6.", "scatter": "Independent searches of one solute's outer waters scatter by about 6 kJ/mol, which here is a standard deviation of about 1.3 in the value.", "log₁₀ K of binding": {"ωB97M-V": 4.9, "PBE0-D3(BJ)": 6.0, "r²SCAN-D4": 6.8}, "agreement": "The 3 methods agree in sign, and span 1.9, or 39% of ωB97M-V's value. They share the structures and the model of the water, whose errors aren't in that spread."}, {"model": "with no outer waters", "equation": "[Fe(H₂O)₆]³⁺ + C₂H₃O₃⁻ ⇌ [Fe(C₂H₃O₃)(H₂O)₄]²⁺ + 2 H₂O", "known_error": "Against 553 binding constants that were measured, or follow from measured constants, ωB97M-V's values with no outer waters were 9.3 powers of ten off on average (185% of their mean size), with a mean error of +9.3. The other methods' average misses were: PBE0-D3(BJ) 10.0, r²SCAN-D4 10.1, LC-ωPBE-D3(BJ) 10.4, CCSD(T) 9.1 (on 188). Between like-charged cases that differ only in the ion or the ligand, the 2741 changes were off by 121% of their measured mean size, and 93% of the 1754 of a power of ten or more had the right sign. Within one oxidation state, the 2708 changes were off by 120% of their measured mean size, and 93% of the 1736 of a power of ten or more had the right sign. The check of ωB97M-V, whose marks were 2 powers of ten, 50% and 85%, was missed. For the 172 with a ligand that we class, like this one, as binding by two donors, the mean error was +9.8, with a standard deviation of 4.6. For the 51 with this case's charges, the mean error was +10.5, with a standard deviation of 5.4. For the 19 with this ion, the mean error was +18.2, with a standard deviation of 9.7. For the 6 with this ligand, the mean error was +5.4, with a standard deviation of 1.6.", "log₁₀ K of binding": {"ωB97M-V": 14.1, "PBE0-D3(BJ)": 14.7, "r²SCAN-D4": 16.3, "LC-ωPBE-D3(BJ)": 15.1}, "agreement": "The 4 methods agree in sign, and span 2.2, or 16% of ωB97M-V's value. They share the structures and the model of the water, whose errors aren't in that spread.", "in_another_continuum": {"ωB97M-V in C-PCM": 23.1}}], "free_energy's_parts_kJ_per_mol": {"ωB97M-V energy in a vacuum": -1335.0, "ωB97M-V SMD solvation": 1270.6, "B3LYP-D4 nuclear motion, with spin and symmetry": -16.3, "total with no outer waters": -80.7, "ωB97M-V change to the model with outer waters": 52.6, "total with 12 outer waters": -28.0}, "second_search": {"about": "The species were searched again, with twice the starts and other random numbers, and their outer waters once more. The record's other values are the first search's.", "equation": "[Fe(H₂O)₆]³⁺ + C₂H₃O₃⁻ ⇌ [Fe(C₂H₃O₃)(H₂O)₄]²⁺ + 2 H₂O", "ωB97M-V's log₁₀ K of binding": {"with 12 outer waters": 4.9, "with no outer waters": 13.7}, "ωB97M-V_free_energy_above_the_first_search's_form_with_no_outer_waters_kJ_per_mol": {"[Fe(H₂O)₆]³⁺": -0.8, "C₂H₃O₃⁻": 0.0, "[Fe(C₂H₃O₃)(H₂O)₄]²⁺": 1.6}}, "species": [{"species": "[Fe(H₂O)₆]³⁺", "spin": "sextet", "spins_tried": ["sextet"], "ωB97M-V_⟨S²⟩": 8.754, "coordination_number": 6, "shape": "octahedral", "bonds_to_the_centre": [{"donor": "H₂O", "B3LYP-D4_lengths_Å": [2.031, 2.032, 2.033, 2.034, 2.035, 2.036], "ωB97M-V_bond_orders": [0.27, 0.26, 0.27, 0.27, 0.27, 0.27]}], "ωB97M-V_charges_e": {"Fe": 2.03, "H₂O, on average": 0.16}, "ωB97M-V_spin_on_the_centre": 4.42, "most_positive_proton": {"on": "O", "ωB97M-V_charge_e": 0.46, "B3LYP-D4_bond_length_Å": 0.974}, "ωB97M-V_levels_eV": {"highest filled": -12.939, "lowest empty": -2.692}, "ωB97M-V_dipole_D": 3.85, "ωB97M-V_SMD_solvation_energy_kJ_per_mol": -1959.8, "B3LYP-D4_zero_point_energy_kJ_per_mol": 389.2, "symmetry_number": 24, "searched": {"relaxations by the learned potential": 264, "constitutions ranked by DFT": 7, "forms that DFT began to relax": 4}, "its_clusters_with_outer_waters": [{"hydrogen_bonds_given_to_the_outer_waters": 12, "hydrogen_bonds_taken_from_them": 2, "ωB97M-V_charge_on_them_e": 1.03, "B3LYP-D4_bonds_to_the_centre_Å": {"H₂O": [2.023, 2.024, 2.038, 2.044, 2.055, 2.057]}, "ωB97M-V_chemical_potential_less_that_with_no_outer_waters_kJ_per_mol": -102.1}, {"hydrogen_bonds_given_to_the_outer_waters": 12, "hydrogen_bonds_taken_from_them": 1, "ωB97M-V_charge_on_them_e": 1.04, "B3LYP-D4_bonds_to_the_centre_Å": {"H₂O": [2.01, 2.022, 2.025, 2.03, 2.066, 2.083]}, "ωB97M-V_chemical_potential_less_that_with_no_outer_waters_kJ_per_mol": -101.3}, {"hydrogen_bonds_given_to_the_outer_waters": 12, "hydrogen_bonds_taken_from_them": 1, "ωB97M-V_charge_on_them_e": 1.06, "B3LYP-D4_bonds_to_the_centre_Å": {"H₂O": [2.021, 2.022, 2.025, 2.046, 2.066, 2.074]}, "ωB97M-V_chemical_potential_less_that_with_no_outer_waters_kJ_per_mol": -102.6}]}, {"species": "C₂H₃O₃⁻", "spin": "singlet", "the_ligands'_movable_protons_are_on": {"alcohol O": 1}, "most_positive_proton": {"on": "O", "ωB97M-V_charge_e": 0.384, "B3LYP-D4_bond_length_Å": 0.979}, "ωB97M-V_most_negative_donor's_charge_e": -0.77, "ωB97M-V_levels_eV": {"highest filled": -9.663, "lowest empty": 1.121}, "ωB97M-V_dipole_D": 4.49, "ωB97M-V_SMD_solvation_energy_kJ_per_mol": -275.6, "B3LYP-D4_zero_point_energy_kJ_per_mol": 140.9, "symmetry_number": 1, "searched": {"relaxations by the learned potential": 132, "constitutions ranked by DFT": 2, "forms that DFT began to relax": 1}, "its_clusters_with_outer_waters": [{"hydrogen_bonds_given_to_the_outer_waters": 0, "hydrogen_bonds_taken_from_them": 6, "ωB97M-V_charge_on_them_e": -0.37, "ωB97M-V_chemical_potential_less_that_with_no_outer_waters_kJ_per_mol": -4.8}, {"hydrogen_bonds_given_to_the_outer_waters": 1, "hydrogen_bonds_taken_from_them": 5, "ωB97M-V_charge_on_them_e": -0.29, "ωB97M-V_chemical_potential_less_that_with_no_outer_waters_kJ_per_mol": 5.3}, {"hydrogen_bonds_given_to_the_outer_waters": 1, "hydrogen_bonds_taken_from_them": 6, "ωB97M-V_charge_on_them_e": -0.34, "ωB97M-V_chemical_potential_less_that_with_no_outer_waters_kJ_per_mol": 8.6}]}, {"species": "[Fe(C₂H₃O₃)(H₂O)₄]²⁺", "spin": "sextet", "spins_tried": ["sextet"], "ωB97M-V_⟨S²⟩": 8.758, "coordination_number": 6, "shape": "octahedral", "opposite_each_other": ["H₂O and H₂O", "H₂O and alcohol O of C₂H₃O₃", "H₂O and carboxyl O of C₂H₃O₃"], "bonds_to_the_centre": [{"donor": "alcohol O of C₂H₃O₃", "B3LYP-D4_lengths_Å": [1.849], "ωB97M-V_bond_orders": [0.7]}, {"donor": "carboxyl O of C₂H₃O₃", "B3LYP-D4_lengths_Å": [2.144], "ωB97M-V_bond_orders": [0.2]}, {"donor": "H₂O", "B3LYP-D4_lengths_Å": [2.066, 2.086, 2.089, 2.102], "ωB97M-V_bond_orders": [0.23, 0.22, 0.22, 0.19]}], "ωB97M-V_charges_e": {"Fe": 1.89, "C₂H₃O₃": -0.4, "H₂O, on average": 0.13}, "ωB97M-V_spin_on_the_centre": 4.28, "the_ligands'_movable_protons_are_on": {"carboxyl O": 1}, "most_positive_proton": {"on": "O", "ωB97M-V_charge_e": 0.451, "B3LYP-D4_bond_length_Å": 0.973}, "ωB97M-V_levels_eV": {"highest filled": -10.732, "lowest empty": -1.603}, "ωB97M-V_dipole_D": 12.04, "ωB97M-V_SMD_solvation_energy_kJ_per_mol": -903.2, "B3LYP-D4_zero_point_energy_kJ_per_mol": 407.7, "symmetry_number": 1, "searched": {"relaxations by the learned potential": 528, "constitutions ranked by DFT": 88, "forms that DFT began to relax": 22}, "other_forms": [{"form": "[Fe(C₂H₃O₃)(H₂O)₅]²⁺", "spin": "sextet", "shape": "octahedral", "donors": {"alcohol O of C₂H₃O₃": 1, "H₂O": 5}, "the_ligands'_movable_protons_are_on": {"carboxyl O": 1}, "free_energy_above_it_with_no_outer_waters_kJ_per_mol": {"ωB97M-V": 11.5, "PBE0-D3(BJ)": 10.1, "r²SCAN-D4": 8.8, "LC-ωPBE-D3(BJ)": 13.9}}, {"form": "[Fe(C₂H₃O₃)(H₂O)₄]²⁺", "spin": "sextet", "shape": "octahedral", "donors": {"alcohol OH of C₂H₃O₃": 1, "carboxyl O of C₂H₃O₃": 1, "H₂O": 4}, "the_ligands'_movable_protons_are_on": {"alcohol O, bound to the centre": 1}, "free_energy_above_it_with_no_outer_waters_kJ_per_mol": {"ωB97M-V": 4.1, "PBE0-D3(BJ)": 5.1, "r²SCAN-D4": 10.1, "LC-ωPBE-D3(BJ)": 5.7}}, {"form": "[Fe(C₂H₄O₃)(OH)(H₂O)₄]²⁺", "spin": "sextet", "shape": "octahedral", "donors": {"carboxyl O of C₂H₄O₃": 1, "OH": 1, "H₂O": 4}, "the_ligands'_movable_protons_are_on": {"alcohol O": 1, "carboxyl O": 1}, "free_energy_above_it_with_no_outer_waters_kJ_per_mol": {"ωB97M-V": 13.3, "PBE0-D3(BJ)": 13.2, "r²SCAN-D4": 15.7, "LC-ωPBE-D3(BJ)": 17.1}}], "B3LYP-D4_harmonic_wavenumbers_cm⁻¹": "21 55 85 86 105 139 144 148 150 162 166 178 187 212 226 288 295 336 340 358 379 406 408 429 499 516 564 616 621 624 632 642 694 895 1000 1123 1201 1220 1311 1384 1481 1565 1569 1574 1582 1662 3016 3063 3662 3727 3728 3728 3731 3802 3807 3808 3809", "B3LYP-D4_atoms_Å": "Fe 0.000 0.000 0.000; O -1.438 0.551 1.024; C -1.464 0.349 2.401; C -0.179 -0.330 2.810; O 0.662 -0.609 1.946; O -0.023 -0.588 4.076; H -2.314 -0.289 2.707; H -1.554 1.302 2.955; O 1.034 1.807 0.126; O -0.795 -1.890 -0.400; O 1.854 -0.795 -0.593; O -0.607 0.580 -1.888; H -0.874 -0.094 -2.537; H 1.942 -1.025 -1.534; H -0.451 -2.387 -1.162; H 0.516 2.630 0.118; H 1.791 1.945 -0.469; H 2.187 -1.560 -0.094; H -0.091 1.252 -2.367; H -1.764 -1.964 -0.433; H 0.836 -1.025 4.251", "forms_compared_with_outer_waters": {"about": "Each is from its own search, and as DFT left it. Their free energies are by ωB97M-V and the learned potential's vibrations, and are unsure by about 10 kJ/mol. ", "forms": [{"form": "[Fe(C₂H₃O₃)(H₂O)₄]²⁺", "spin": "sextet", "shape": "octahedral", "donors": {"alcohol O of C₂H₃O₃": 1, "carboxyl O of C₂H₃O₃": 1, "H₂O": 4}, "the_ligands'_movable_protons_are_on": {"carboxyl O": 1}, "free_energy_kJ_per_mol": 0}, {"form": "[Fe(C₂H₃O₃)(H₂O)₅]²⁺", "spin": "sextet", "shape": "octahedral", "donors": {"alcohol O of C₂H₃O₃": 1, "H₂O": 5}, "the_ligands'_movable_protons_are_on": {"carboxyl O": 1}, "free_energy_kJ_per_mol": 17}]}, "its_clusters_with_outer_waters": [{"hydrogen_bonds_given_to_the_outer_waters": 9, "hydrogen_bonds_taken_from_them": 2, "ωB97M-V_charge_on_them_e": 0.71, "B3LYP-D4_bonds_to_the_centre_Å": {"alcohol O of C₂H₃O₃": [1.933], "carboxyl O of C₂H₃O₃": [2.081], "H₂O": [1.995, 2.068, 2.081, 2.093]}, "ωB97M-V_chemical_potential_less_that_with_no_outer_waters_kJ_per_mol": -64.4}], "the_first_cluster's_B3LYP-D4_atoms_Å": "Fe 0.000 0.000 0.000; O -1.568 0.718 0.874; C -1.829 0.271 2.175; C -0.614 -0.464 2.702; O 0.399 -0.521 1.974; O -0.671 -1.022 3.856; H -2.688 -0.425 2.206; H -2.058 1.108 2.860; O 1.082 1.777 0.226; O -0.935 -1.834 -0.193; O 1.813 -0.944 -0.393; O -0.355 0.503 -1.898; H -0.596 -0.153 -2.611; H 1.768 -1.474 -1.235; H -0.395 -2.661 -0.286; H 0.459 2.511 0.437; H 1.555 2.082 -0.600; H 2.077 -1.586 0.315; H -0.563 1.441 -2.165; H -1.717 -1.906 -0.811; H 0.196 -1.644 4.009; O 3.261 -1.327 5.539; H 4.017 -1.906 5.729; H 3.649 -0.559 5.091; O 1.442 -2.484 -2.587; H 0.621 -2.172 -3.038; H 2.104 -2.615 -3.281; O 2.256 -2.928 1.477; H 3.138 -3.331 1.485; H 1.712 -3.505 0.891; O -2.989 -1.838 -1.874; H -3.697 -2.519 -1.785; H -3.367 -0.971 -1.580; O -4.953 -3.745 -1.625; H -5.073 -4.283 -2.424; H -4.773 -4.390 -0.922; O -0.937 -1.462 -3.559; H -1.778 -1.713 -3.098; H -1.159 -1.315 -4.491; O -1.175 3.350 0.392; H -1.539 2.474 0.669; H -1.546 4.014 0.991; O 1.290 -2.536 4.101; H 2.034 -2.103 4.593; H 1.627 -2.696 3.186; O -3.700 0.588 -0.848; H -2.937 0.674 -0.225; H -3.584 1.312 -1.482; O 0.648 -4.008 -0.469; H 1.011 -3.694 -1.331; H 0.264 -4.883 -0.630; O 2.056 2.827 -2.033; H 1.146 3.028 -2.340; H 2.407 2.196 -2.680; O -0.720 3.096 -2.290; H -1.355 3.493 -2.906; H -1.004 3.354 -1.380"}], "run_times": ["a search by a learned potential (OrbMol-v2, with a cheap continuum), with single points by B3LYP-D4 in C-PCM water in PySCF, 3 runs (3 to 22 atoms): 18 to 140 s each on 8 vCPUs (AMD EPYC, Intel Xeon).", "relaxation of the likeliest forms by B3LYP-D4 in C-PCM water, in PySCF, 4 runs (21 to 22 atoms): 554 to 1,105 s each on 8 vCPUs (AMD EPYC).", "a search by a learned potential (OrbMol-v2, with a cheap continuum), with single points and forces by B3LYP-D4 in C-PCM water in PySCF, 3 runs (22 to 27 atoms): 166 to 1,666 s each on 8 vCPUs (AMD EPYC).", "relaxation of the likeliest forms by B3LYP-D4 in C-PCM water, in PySCF, 3 runs (3 to 8 atoms): 17 to 91 s each on 4 vCPUs (AMD EPYC).", "vibrations by B3LYP-D4 in C-PCM water, in PySCF, 3 runs (3 to 8 atoms): 5 to 54 s each on 4 vCPUs (AMD EPYC, Intel Xeon).", "def2-TZVPD single points in PySCF, in four functionals in SMD water, and in ωB97M-V also in C-PCM and a vacuum, 27 runs (3 to 27 atoms): 11 to 2,177 s each on 4 vCPUs (AMD EPYC, Intel Xeon).", "vibrations by B3LYP-D4 in C-PCM water, in PySCF, 10 runs (19 to 24 atoms): 285 to 1,170 s each on 16 vCPUs (AMD EPYC, Intel Xeon).", "a search of outer waters by a learned potential (OrbMol-v2, with a cheap continuum), 12 runs (44 to 60 atoms): 379 to 1,315 s each on 32 vCPUs (AMD EPYC, Intel Xeon).", "relaxation with outer waters by B3LYP-D4 in C-PCM water, in PySCF, 8 runs (44 to 55 atoms): 352 to 1,444 s each on 16 vCPUs (AMD EPYC, Intel Xeon).", "vibrations with outer waters by B3LYP-D4 in C-PCM water, in PySCF, 24 runs (44 to 57 atoms): 1,260 to 3,160 s each on 32 vCPUs (AMD EPYC, Intel Xeon).", "def2-TZVPD single points in PySCF, in three functionals in SMD water, 8 runs (44 to 55 atoms): 666 to 2,578 s each on 16 vCPUs (AMD EPYC, Intel Xeon).", "relaxation of the likeliest forms by B3LYP-D4 in C-PCM water, in PySCF, 4 runs (24 to 27 atoms): 971 to 1,864 s each on 16 vCPUs (AMD EPYC, Intel Xeon).", "a search by a learned potential (OrbMol-v2, with a cheap continuum and a closed-shell stand-in for the centre), with single points and forces by B3LYP-D4 in C-PCM water in PySCF (24 atoms): 1,239 s on 8 vCPUs (AMD EPYC).", "relaxation with outer waters by B3LYP-D4 in C-PCM water, in PySCF, 4 runs (57 to 60 atoms): 1,076 to 1,335 s each on 32 vCPUs (AMD EPYC, Intel Xeon).", "def2-TZVPD single points in PySCF, in three functionals in SMD water, 4 runs (57 to 60 atoms): 1,365 to 1,678 s each on 32 vCPUs (AMD EPYC).", "a search by a learned potential (OrbMol-v2, with a cheap continuum), with single points and forces by B3LYP-D4 in C-PCM water in PySCF, 5 runs (8 to 27 atoms): 73 to 1,166 s each on 16 vCPUs (AMD EPYC).", "a search by a learned potential (OrbMol-v2, with a cheap continuum and a closed-shell stand-in for the centre), with single points and forces by B3LYP-D4 in C-PCM water in PySCF (24 atoms): 823 s on 16 vCPUs (AMD EPYC)."]}